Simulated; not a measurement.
{"formula": "NiMn2O6", "space_group": "P-31m", "property": "surface energy and work function", "of": {"face": "(0 0 0 1)", "terminations": ["Ni, with 3 O at 1.06 Å beneath it as cut", "3 O, with 2 Mn at 1.01 Å beneath it as cut"]}, "method": {"name": "r²SCAN on a slab", "program": "dft", "known_error": "In our r²SCAN tests on four faces of Fe and Ni, work functions were 0.25 to 1.0 eV too low, and Fe's mean surface energy matched measurement; other magnets' are untested."}, "notes": ["The slab was started in the crystal's magnetic order, and no other was tried at the face.", "The surface stress is rough: in our test on one face of a metal, it went from 0.8 to 1.9 N/m with the mesh and the thickness.", "The moments are sizes, for each element's outermost atoms, however deep those lie. Each is within a sphere whose radius is about 0.4 of its atom's shortest bond, so a change in that bond at the face changes the value by that alone.", "The cut breaks 15.0 Ni–O (1.99 Å) bonds per nm², for the two new faces together.", "The slab's two sides differ, so its energy and stress are their means, and any pair of numbers is in the order of the terminations.", "In r²SCAN+U (U = 2.4 eV on Ni and 1.7 eV on Mn) the crystal is a metal. Here it's relaxed and cut without the U, which our slabs keep only for closed shells, or for magnets with a clear gap. The slab's d or f electrons may still have settled in other orbitals than the crystal's, which isn't checked directly.", "The slab's atoms weren't shaken in DFT, so any distortion that orders the orbitals at the face may have been missed. In our tests with a U on six faces whose ions have a choice of orbitals, shaking lowered two surface energies, by 12 and 23%.", "The slab is bare and stoichiometric. A learned potential (PET-OMat) chose its cut and starting positions, from which r²SCAN relaxed it, with its middle held. A reconstruction may have been missed, and no other thickness was tried.", "The remaining notes are on the crystal's structure and ground state.", "Without a U, r²SCAN can turn an insulating oxide or halide with moments into a metal.", "r²SCAN can give a metal moments that are too large, or that the real one lacks, and can choose the wrong order."], "caution": "The crystal's structure or ground state is in some doubt; see the notes after the results.", "values": {"mean_surface_energy_J_per_m2": 1.06, "work_function_eV": [5.32, 8.15], "mean_tensile_surface_stress_averaged_over_directions_N_per_m": -1.1, "outer_atoms_move_out_from_slab_middle_A": [{"Ni": -0.47}, {"O": -0.03}], "moment_within_spheres_of_topmost_atoms_μB": [{"Ni": 1.46, "Mn": 2.31}, {"Ni": 1.8, "Mn": 2.13}], "their_moment_within_spheres_in_the_crystal_μB": [{"Ni": 1.76, "Mn": 2.28}, {"Ni": 1.76, "Mn": 2.28}]}, "structure": {"cell": {"a": 4.808, "c": 4.134}, "sites": [["Ni", "1a", 0, 0, 0], ["Mn", "2d", "1/3", "2/3", 0.5], ["O", "6k", 0.3502, 0, 0.2566]], "relaxed_in": "r²SCAN", "starting_structure": "a calculated one from the Open Quantum Materials Database", "slab": {"atoms": 27, "thickness_A": 12.4, "surface_cell": {"a": 4.81, "b": 4.81, "gamma": 120.0}}}, "ground_state": {"method": "r²SCAN", "program": "dft", "energy_above_hull_meV_per_atom": 111, "magnetic_order": "ferrimagnetic"}, "notes_on_the_results": {"notes": ["Another cut of this face gives 0.99 J/m².", "The remaining notes are on the crystal's structure and ground state.", "Another structure of this formula, one from the Materials Project in space group Cmce, lies 40 meV per atom below the crystal.", "The Ni and Mn ions lie on a symmetry axis and, by a rough count from the net moment, may have their d level partly filled, and no run started from a Jahn–Teller distortion that alternates from ion to ion. So r²SCAN could have missed a gap that needs such a distortion, or an order of the orbitals or charges."]}, "run_times": {"this_property": ["The learned potential PET-OMat, first guess at the structure, which DFT may not use (9 atoms): 12 s on 4 vCPUs (AMD EPYC).", "The learned potential PET-OMat, screening and relaxations of candidate slabs, 4 runs (at most 96 atoms): from 58 s (1 face) to 5.0 min (12 faces) on 16 vCPUs (AMD EPYC), summing to 9.6 min.", "r²SCAN relaxation in a fixed cell, 4 runs (spin-polarised, cell with vacuum): from 54 s (27 atoms, 64 k-points, 6 steps) to 4.5 min (36 atoms, 48 k-points, 10 steps) on 16 vCPUs (Intel Xeon), summing to 10 min.", "r²SCAN single point, 8 runs (spin-polarised): from 17 s (9 atoms, 2,304 k-points) to 3.7 min (36 atoms, 108 k-points, cell with vacuum) on 16 vCPUs (Intel Xeon), summing to 14 min.", "Together these used 8.9 vCPU-hours.", "These runs were for 4 cuts of its faces together."]}}